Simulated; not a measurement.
{"material": "Al₀.₃₇₅Ga₀.₆₂₅As₀.₉₃₇₅Sb₀.₀₆₂₅/Hg₀.₁₈₇₅Zn₀.₈₁₂₅S₀.₅₆₂₅Te₀.₄₃₇₅ on Ge(110)", "family": "junctions between semiconductors of different families", "design": {"substrate": "Ge", "face": "110", "first": "Al0.375Ga0.625As0.9375Sb0.0625", "second": "Hg0.1875Zn0.8125S0.5625Te0.4375"}, "junction": "Al₀.₃₇₅Ga₀.₆₂₅As₀.₉₃₇₅Sb₀.₀₆₂₅/Hg₀.₁₈₇₅Zn₀.₈₁₂₅S₀.₅₆₂₅Te₀.₄₃₇₅ on Ge(110)", "substrate": "Ge", "face": "110", "method": "VASP. Each layer is strained to the substrate's lattice and relaxed in r²SCAN+rVV10. Its band edges are HSE06's, plus the shift that spin–orbit coupling gives the valence edge in r²SCAN. A superlattice of the two, relaxed in r²SCAN, lines them up. An alloy's conduction edge is the centre of its lowest unfolded valley. Its valence edge comes from the centre of its cell's three top levels, split again by the standard three-band formula, with its parents' calculated splitting under this strain and the cell's own strength of spin–orbit coupling.", "check_against_measurements": {"summary": "Against 14 measured junctions between families, the barrier for holes missed by 0.38 eV on average and by up to 0.75. Ten have germanium or its tin alloy as one side, six of them from one laboratory, and all ten steps came out too large in size. Only two join a III–V to a II–VI, and both came out about 0.2 eV too small. The other two, with silicon and copper chloride, came out 0.6 eV too small, and silicon-rich layers were left out of these rules after that was seen. Ten were measured on (001), where the offset depends on the interface's make-up, and all were calculated on (110). Barriers for electrons missed by 0.34 on average, their changes were no better than predicting none, and the gaps weren't scored.", "properties": {"barrier for holes": {"bar": "missed, with values 0.38 eV off on average against a bar of 0.34, though its error in a change is 0.17 where predicting no change has 0.49", "least_change_taken_as_resolved": "0.65 eV"}}, "failed": {"barrier for electrons": "an error in a change of 0.34 eV, against a bar of 0.17 and 0.33 for predicting no change"}}, "limits": "The atoms are at rest and the interfaces abrupt. Each layer is taken as coherent and uniform, whether or not it could be grown so. This method's gaps are mostly too small, by up to about 0.3 eV in cubic III–V compounds, 0.5 in cubic II–VI ones and 0.9 in ZnO, so it can close a narrow gap that is really open. Real interfaces between families mix and dope each other, which is left out. Against the centre of the top levels in cells of 256 atoms, in r²SCAN without spin–orbit coupling, an alloy's valence edge was mostly within 0.04 eV, but up to 0.12 too low in alloys of very unlike anions, whose highest, partly localised level lay up to 0.18 above it. The small cell also mixes the valleys, so the conduction edge can lie 0.3 eV above the cell's lowest level, and is then uncertain by about 0.1.", "definition": "A barrier is the step in energy that a carrier meets in passing from the first layer into the second, as the mean of the superlattice's two interfaces. For electrons it is the second layer's conduction edge less the first's, and for holes the first layer's valence edge less the second's.", "barriers_eV": {"HSE06": {"electrons": -0.354, "holes": 0.372}, "HSE06 with spin–orbit coupling": {"electrons": -0.354, "holes": 0.349}}, "alignment_as_calculated": "of type II, with electrons in the second layer and holes in the first, whose edges lie 1.31 eV apart, though its smaller barrier is near enough to zero for the method's error to change the type", "first_layer": {"material": "Al0.375Ga0.625As0.9375Sb0.0625", "cell": "one special quasirandom structure of 32 atoms", "unstrained_a_by_Vegards_law_A": 5.686, "mean_strain_in_plane_percent": -0.63, "strain_along_growth_axis_percent": 0.43, "mean_tensile_stress_in_plane_GPa": -1.1, "mean_bond_lengths_A": {"Al–As": 2.446, "Al–Sb": 2.588, "Ga–As": 2.448, "Ga–Sb": 2.57}, "band_gap_eV": {"HSE06": 1.773, "HSE06 with spin–orbit coupling": 1.665}, "HSE06_valleys_above_conduction_edge_eV": {"Γ": [0.0], "X": [0.16, 0.15, 0.1], "Δ": [0.2, 0.2, 0.14], "L": [0.27, 0.27, 0.15, 0.17]}, "splitting_of_top_two_valence_bands_from_its_parents_under_this_strain_eV": 0.05, "small_cells_own_highest_level_above_the_valence_edge_eV": 0.002, "structure_before_relaxing": {"cell_A": [[7.99, 0.0, 0.0], [0.0, 11.3, 0.0], [0.0, 0.0, 8.072]], "symbols": ["Al", "As", "Ga", "As", "Al", "As", "Ga", "As", "Al", "Sb", "Ga", "As", "Ga", "As", "Ga", "As", "Al", "As", "Ga", "As", "Ga", "As", "Ga", "As", "Ga", "As", "Al", "As", "Ga", "As", "Al", "As"], "positions_A": [[0.0, 0.0, 1.009], [0.0, 1.412, 3.027], [1.998, 2.825, 3.027], [1.998, 4.238, 1.009], [0.0, 0.0, 5.045], [0.0, 1.412, 7.063], [1.998, 2.825, 7.063], [1.998, 4.238, 5.045], [0.0, 5.65, 1.009], [0.0, 7.062, 3.027], [1.998, 8.475, 3.027], [1.998, 9.888, 1.009], [0.0, 5.65, 5.045], [0.0, 7.062, 7.063], [1.998, 8.475, 7.063], [1.998, 9.888, 5.045], [3.995, 0.0, 1.009], [3.995, 1.412, 3.027], [5.993, 2.825, 3.027], [5.993, 4.238, 1.009], [3.995, 0.0, 5.045], [3.995, 1.412, 7.063], [5.993, 2.825, 7.063], [5.993, 4.238, 5.045], [3.995, 5.65, 1.009], [3.995, 7.062, 3.027], [5.993, 8.475, 3.027], [5.993, 9.888, 1.009], [3.995, 5.65, 5.045], [3.995, 7.062, 7.063], [5.993, 8.475, 7.063], [5.993, 9.888, 5.045]]}, "structure_after_relaxing": {"cell_A": [[7.99, 0.0, 0.0], [0.0, 11.3, 0.0], [0.0, 0.0, 8.076]], "symbols": ["Al", "As", "Ga", "As", "Al", "As", "Ga", "As", "Al", "Sb", "Ga", "As", "Ga", "As", "Ga", "As", "Al", "As", "Ga", "As", "Ga", "As", "Ga", "As", "Ga", "As", "Al", "As", "Ga", "As", "Al", "As"], "positions_A": [[0.002, 0.011, 1.01], [0.002, 1.409, 3.029], [2.0, 2.829, 3.034], [2.018, 4.202, 0.994], [-0.0, 0.014, 5.047], [0.003, 1.407, 7.067], [2.017, 2.805, 7.065], [2.014, 4.209, 5.066], [0.005, 5.566, 0.906], [-0.004, 7.055, 3.026], [2.085, 8.548, 3.03], [2.011, 9.91, 0.993], [0.003, 5.58, 5.133], [-0.002, 7.062, 7.066], [2.005, 8.475, 7.063], [2.011, 9.911, 5.062], [3.994, 0.025, 0.999], [3.994, 1.408, 3.033], [5.991, 2.828, 3.034], [5.975, 4.206, 0.994], [3.992, 0.03, 5.067], [3.995, 1.404, 7.071], [5.976, 2.805, 7.065], [5.977, 4.211, 5.066], [3.993, 5.65, 1.004], [4.0, 7.054, 3.028], [5.893, 8.571, 3.03], [5.98, 9.913, 0.988], [3.992, 5.652, 5.053], [3.998, 7.057, 7.067], [5.987, 8.481, 7.064], [5.979, 9.914, 5.067]]}}, "second_layer": {"material": "Hg0.1875Zn0.8125S0.5625Te0.4375", "cell": "one special quasirandom structure of 32 atoms", "unstrained_a_by_Vegards_law_A": 5.778, "mean_strain_in_plane_percent": -2.22, "strain_along_growth_axis_percent": 1.53, "mean_tensile_stress_in_plane_GPa": -2.6, "mean_bond_lengths_A": {"Hg–S": 2.556, "Hg–Te": 2.737, "Zn–S": 2.346, "Zn–Te": 2.593}, "band_gap_eV": {"HSE06": 1.791, "HSE06 with spin–orbit coupling": 1.66}, "HSE06_valleys_above_conduction_edge_eV": {"Γ": [0.0], "L": [1.2, 1.16, 0.99, 0.96], "X": [1.46, 1.37, 1.02], "Δ": [1.54, 1.48, 1.11]}, "splitting_of_top_two_valence_bands_from_its_parents_under_this_strain_eV": 0.125, "small_cells_own_highest_level_above_the_valence_edge_eV": 0.036, "structure_before_relaxing": {"cell_A": [[7.99, 0.0, 0.0], [0.0, 11.3, 0.0], [0.0, 0.0, 8.282]], "symbols": ["Hg", "Te", "Zn", "S", "Zn", "S", "Zn", "Te", "Hg", "Te", "Hg", "S", "Zn", "Te", "Zn", "S", "Zn", "S", "Zn", "Te", "Zn", "S", "Zn", "Te", "Zn", "S", "Zn", "S", "Zn", "S", "Zn", "Te"], "positions_A": [[0.0, 0.0, 1.035], [0.0, 1.412, 3.106], [1.998, 2.825, 3.106], [1.998, 4.238, 1.035], [0.0, 0.0, 5.176], [0.0, 1.412, 7.247], [1.998, 2.825, 7.247], [1.998, 4.238, 5.176], [0.0, 5.65, 1.035], [0.0, 7.062, 3.106], [1.998, 8.475, 3.106], [1.998, 9.888, 1.035], [0.0, 5.65, 5.176], [0.0, 7.062, 7.247], [1.998, 8.475, 7.247], [1.998, 9.888, 5.176], [3.995, 0.0, 1.035], [3.995, 1.412, 3.106], [5.993, 2.825, 3.106], [5.993, 4.238, 1.035], [3.995, 0.0, 5.176], [3.995, 1.412, 7.247], [5.993, 2.825, 7.247], [5.993, 4.238, 5.176], [3.995, 5.65, 1.035], [3.995, 7.062, 3.106], [5.993, 8.475, 3.106], [5.993, 9.888, 1.035], [3.995, 5.65, 5.176], [3.995, 7.062, 7.247], [5.993, 8.475, 7.247], [5.993, 9.888, 5.176]]}, "structure_after_relaxing": {"cell_A": [[7.99, 0.0, 0.0], [0.0, 11.3, 0.0], [0.0, 0.0, 8.296]], "symbols": ["Hg", "Te", "Zn", "S", "Zn", "S", "Zn", "Te", "Hg", "Te", "Hg", "S", "Zn", "Te", "Zn", "S", "Zn", "S", "Zn", "Te", "Zn", "S", "Zn", "Te", "Zn", "S", "Zn", "S", "Zn", "S", "Zn", "Te"], "positions_A": [[-0.073, -0.168, 0.941], [0.06, 1.392, 3.191], [2.215, 2.826, 2.954], [2.286, 4.037, 0.98], [0.151, 0.004, 5.392], [0.06, 1.438, 7.214], [2.08, 2.699, 7.353], [2.069, 4.196, 5.187], [0.232, 5.447, 0.981], [-0.088, 7.142, 3.12], [2.095, 8.77, 3.185], [2.179, 9.929, 0.893], [-0.023, 5.662, 5.208], [0.035, 7.256, 7.22], [2.217, 8.665, 7.248], [2.105, 10.065, 5.376], [3.978, 0.059, 1.003], [3.94, 1.264, 3.074], [5.787, 2.653, 3.142], [5.87, 4.07, 1.004], [3.903, 0.21, 5.212], [3.984, 1.32, 7.292], [5.976, 2.542, 7.228], [5.892, 4.182, 5.222], [3.901, 5.769, 1.004], [4.0, 6.998, 3.059], [5.733, 8.529, 2.952], [5.742, 9.822, 1.011], [3.98, 5.937, 5.201], [3.922, 7.078, 7.293], [5.745, 8.493, 7.399], [5.931, 9.915, 5.199]]}}, "superlattice_before_relaxing": {"cell_A": [[7.99, 0.0, 0.0], [0.0, 11.3, 0.0], [0.0, 0.0, 32.744]], "symbols": ["Al", "As", "Ga", "As", "Al", "As", "Ga", "As", "Al", "Sb", "Ga", "As", "Ga", "As", "Ga", "As", "Al", "As", "Ga", "As", "Ga", "As", "Ga", "As", "Ga", "As", "Al", "As", "Ga", "As", "Al", "As", "Al", "As", "Ga", "As", "Al", "As", "Ga", "As", "Al", "Sb", "Ga", "As", "Ga", "As", "Ga", "As", "Al", "As", "Ga", "As", "Ga", "As", "Ga", "As", "Ga", "As", "Al", "As", "Ga", "As", "Al", "As", "Hg", "Te", "Zn", "S", "Zn", "S", "Zn", "Te", "Hg", "Te", "Hg", "S", "Zn", "Te", "Zn", "S", "Zn", "S", "Zn", "Te", "Zn", "S", "Zn", "Te", "Zn", "S", "Zn", "S", "Zn", "S", "Zn", "Te", "Hg", "Te", "Zn", "S", "Zn", "S", "Zn", "Te", "Hg", "Te", "Hg", "S", "Zn", "Te", "Zn", "S", "Zn", "S", "Zn", "Te", "Zn", "S", "Zn", "Te", "Zn", "S", "Zn", "S", "Zn", "S", "Zn", "Te"], "positions_A": [[0.002, 0.011, 1.01], [0.002, 1.409, 3.029], [2.0, 2.829, 3.034], [2.018, 4.202, 0.994], [7.99, 0.014, 5.047], [0.003, 1.407, 7.067], [2.017, 2.805, 7.065], [2.014, 4.209, 5.066], [0.005, 5.566, 0.906], [7.986, 7.055, 3.026], [2.085, 8.548, 3.03], [2.011, 9.91, 0.993], [0.003, 5.58, 5.133], [7.988, 7.062, 7.066], [2.005, 8.475, 7.063], [2.011, 9.911, 5.062], [3.994, 0.025, 0.999], [3.994, 1.408, 3.033], [5.991, 2.828, 3.034], [5.975, 4.206, 0.994], [3.992, 0.03, 5.067], [3.995, 1.404, 7.071], [5.976, 2.805, 7.065], [5.977, 4.211, 5.066], [3.993, 5.65, 1.004], [4.0, 7.054, 3.028], [5.893, 8.571, 3.03], [5.98, 9.913, 0.988], [3.992, 5.652, 5.053], [3.998, 7.057, 7.067], [5.987, 8.481, 7.064], [5.979, 9.914, 5.067], [0.002, 0.011, 9.086], [0.002, 1.409, 11.105], [2.0, 2.829, 11.11], [2.018, 4.202, 9.07], [7.99, 0.014, 13.123], [0.003, 1.407, 15.143], [2.017, 2.805, 15.141], [2.014, 4.209, 13.142], [0.005, 5.566, 8.982], [7.986, 7.055, 11.102], [2.085, 8.548, 11.106], [2.011, 9.91, 9.069], [0.003, 5.58, 13.209], [7.988, 7.062, 15.142], [2.005, 8.475, 15.139], [2.011, 9.911, 13.138], [3.994, 0.025, 9.076], [3.994, 1.408, 11.109], [5.991, 2.828, 11.11], [5.975, 4.206, 9.07], [3.992, 0.03, 13.143], [3.995, 1.404, 15.147], [5.976, 2.805, 15.141], [5.977, 4.211, 13.142], [3.993, 5.65, 9.08], [4.0, 7.054, 11.104], [5.893, 8.571, 11.106], [5.98, 9.913, 9.064], [3.992, 5.652, 13.129], [3.998, 7.057, 15.143], [5.987, 8.481, 15.14], [5.979, 9.914, 13.143], [7.918, 11.132, 17.093], [0.06, 1.392, 19.343], [2.215, 2.826, 19.106], [2.286, 4.037, 17.132], [0.151, 0.004, 21.544], [0.06, 1.438, 23.366], [2.08, 2.699, 23.505], [2.069, 4.196, 21.339], [0.232, 5.447, 17.133], [7.903, 7.142, 19.272], [2.095, 8.77, 19.337], [2.179, 9.929, 17.045], [7.967, 5.662, 21.36], [0.035, 7.256, 23.372], [2.217, 8.665, 23.4], [2.105, 10.065, 21.528], [3.978, 0.059, 17.156], [3.94, 1.264, 19.226], [5.787, 2.653, 19.294], [5.87, 4.07, 17.156], [3.903, 0.21, 21.364], [3.984, 1.32, 23.444], [5.976, 2.542, 23.381], [5.892, 4.182, 21.375], [3.901, 5.769, 17.156], [4.0, 6.998, 19.211], [5.733, 8.529, 19.104], [5.742, 9.822, 17.163], [3.98, 5.937, 21.353], [3.922, 7.078, 23.445], [5.745, 8.493, 23.551], [5.931, 9.915, 21.351], [7.918, 11.132, 25.389], [0.06, 1.392, 27.639], [2.215, 2.826, 27.402], [2.286, 4.037, 25.428], [0.151, 0.004, 29.84], [0.06, 1.438, 31.662], [2.08, 2.699, 31.801], [2.069, 4.196, 29.635], [0.232, 5.447, 25.43], [7.903, 7.142, 27.568], [2.095, 8.77, 27.633], [2.179, 9.929, 25.341], [7.967, 5.662, 29.656], [0.035, 7.256, 31.668], [2.217, 8.665, 31.696], [2.105, 10.065, 29.824], [3.978, 0.059, 25.452], [3.94, 1.264, 27.522], [5.787, 2.653, 27.591], [5.87, 4.07, 25.452], [3.903, 0.21, 29.66], [3.984, 1.32, 31.74], [5.976, 2.542, 31.677], [5.892, 4.182, 29.671], [3.901, 5.769, 25.453], [4.0, 6.998, 27.507], [5.733, 8.529, 27.4], [5.742, 9.822, 25.459], [3.98, 5.937, 29.649], [3.922, 7.078, 31.741], [5.745, 8.493, 31.847], [5.931, 9.915, 29.647]]}, "superlattice_after_relaxing": {"cell_A": [[7.99, 0.0, 0.0], [0.0, 11.3, 0.0], [0.0, 0.0, 32.744]], "symbols": ["Al", "As", "Ga", "As", "Al", "As", "Ga", "As", "Al", "Sb", "Ga", "As", "Ga", "As", "Ga", "As", "Al", "As", "Ga", "As", "Ga", "As", "Ga", "As", "Ga", "As", "Al", "As", "Ga", "As", "Al", "As", "Al", "As", "Ga", "As", "Al", "As", "Ga", "As", "Al", "Sb", "Ga", "As", "Ga", "As", "Ga", "As", "Al", "As", "Ga", "As", "Ga", "As", "Ga", "As", "Ga", "As", "Al", "As", "Ga", "As", "Al", "As", "Hg", "Te", "Zn", "S", "Zn", "S", "Zn", "Te", "Hg", "Te", "Hg", "S", "Zn", "Te", "Zn", "S", "Zn", "S", "Zn", "Te", "Zn", "S", "Zn", "Te", "Zn", "S", "Zn", "S", "Zn", "S", "Zn", "Te", "Hg", "Te", "Zn", "S", "Zn", "S", "Zn", "Te", "Hg", "Te", "Hg", "S", "Zn", "Te", "Zn", "S", "Zn", "S", "Zn", "Te", "Zn", "S", "Zn", "Te", "Zn", "S", "Zn", "S", "Zn", "S", "Zn", "Te"], "positions_A": [[0.007, 0.062, 0.993], [0.001, 1.499, 2.992], [2.012, 2.908, 3.064], [2.041, 4.193, 0.986], [7.993, 0.094, 5.004], [0.009, 1.494, 7.018], [2.026, 2.893, 7.06], [2.012, 4.309, 5.072], [0.016, 5.497, 0.996], [7.984, 7.144, 2.995], [2.089, 8.641, 3.003], [2.037, 10.018, 0.994], [0.006, 5.692, 5.119], [7.991, 7.16, 7.054], [2.009, 8.567, 7.051], [2.01, 9.985, 5.045], [3.994, 0.126, 0.984], [4.002, 1.498, 3.026], [5.986, 2.919, 3.069], [5.959, 4.209, 0.999], [3.996, 0.094, 5.039], [3.999, 1.482, 7.041], [5.978, 2.886, 7.048], [5.986, 4.313, 5.073], [3.987, 5.665, 0.984], [4.006, 7.144, 2.965], [5.893, 8.679, 3.004], [5.959, 10.022, 0.98], [3.996, 5.744, 5.012], [4.0, 7.148, 7.037], [5.988, 8.572, 7.07], [5.986, 9.985, 5.065], [0.005, 0.1, 9.031], [0.0, 1.5, 11.036], [1.999, 2.92, 11.116], [2.024, 4.289, 9.07], [7.998, 0.086, 13.031], [0.03, 1.569, 14.947], [2.107, 2.854, 15.12], [2.024, 4.317, 13.159], [0.01, 5.646, 8.946], [7.987, 7.134, 11.056], [2.087, 8.623, 11.073], [2.017, 10.004, 9.05], [0.008, 5.696, 13.187], [7.997, 7.282, 15.025], [2.079, 8.554, 15.056], [2.029, 10.01, 13.084], [3.999, 0.12, 9.057], [4.003, 1.516, 11.084], [5.999, 2.933, 11.071], [5.978, 4.297, 9.038], [3.995, 0.125, 13.099], [4.006, 1.366, 15.175], [5.928, 2.798, 14.971], [5.972, 4.33, 13.093], [3.997, 5.74, 9.053], [4.009, 7.147, 11.083], [5.902, 8.664, 11.123], [5.982, 10.004, 9.072], [3.991, 5.769, 13.124], [3.98, 7.069, 15.199], [5.907, 8.547, 15.182], [5.973, 10.0, 13.177], [7.928, 11.272, 16.898], [0.059, 1.233, 19.36], [2.18, 2.705, 19.076], [2.194, 4.046, 17.162], [0.144, -0.095, 21.59], [0.052, 1.343, 23.41], [2.076, 2.596, 23.51], [2.076, 4.072, 21.332], [0.214, 5.645, 16.924], [7.905, 7.027, 19.297], [2.057, 8.692, 19.364], [2.122, 9.822, 17.034], [7.968, 5.521, 21.362], [0.025, 7.135, 23.37], [2.201, 8.556, 23.439], [2.099, 9.968, 21.572], [3.975, -0.062, 17.146], [3.921, 1.149, 19.231], [5.799, 2.499, 19.278], [5.913, 4.087, 17.232], [3.892, 0.116, 21.386], [3.984, 1.226, 23.469], [5.971, 2.461, 23.399], [5.881, 4.059, 21.365], [3.882, 5.732, 17.249], [3.983, 6.937, 19.305], [5.749, 8.409, 19.126], [5.811, 9.717, 17.159], [3.974, 5.831, 21.401], [3.917, 6.976, 23.484], [5.745, 8.392, 23.548], [5.922, 9.825, 21.361], [7.921, 11.057, 25.447], [0.07, 1.3, 27.717], [2.228, 2.724, 27.39], [2.269, 3.943, 25.431], [0.137, -0.094, 29.925], [0.016, 1.342, 31.813], [2.028, 2.694, 31.851], [2.092, 4.093, 29.615], [0.212, 5.359, 25.452], [7.905, 7.053, 27.601], [2.091, 8.694, 27.68], [2.172, 9.829, 25.378], [7.97, 5.516, 29.643], [0.03, 7.086, 31.687], [2.193, 8.592, 31.808], [2.095, 9.97, 29.89], [3.979, -0.049, 25.459], [3.936, 1.149, 27.545], [5.783, 2.535, 27.64], [5.862, 3.961, 25.5], [3.902, 0.108, 29.696], [3.982, 1.341, 31.756], [5.967, 2.656, 31.911], [5.888, 4.062, 29.724], [3.894, 5.665, 25.481], [3.998, 6.914, 27.525], [5.736, 8.435, 27.383], [5.752, 9.727, 25.455], [4.003, 5.853, 29.652], [3.971, 7.037, 31.729], [5.807, 8.481, 31.873], [5.929, 9.823, 29.63]]}, "run_times": ["r²SCAN+rVV10 relaxation of a strained layer in VASP, 2 runs (32 atoms): 1,838 to 3,375 s each on 16 vCPUs (AMD EPYC).", "r²SCAN and HSE06 levels of a strained layer in VASP, 2 runs (32 atoms): 1,589 to 1,826 s each on 16 vCPUs (AMD EPYC).", "r²SCAN levels of a strained layer, without and with spin–orbit coupling, in VASP, 2 runs (32 atoms): 502 to 787 s each on 16 vCPUs (AMD EPYC).", "r²SCAN relaxation of the superlattice in VASP (128 atoms): 3,069 s on 60 vCPUs (Intel Xeon)."]}